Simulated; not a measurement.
{"formula": "GdOsB2", "space_group": "Pnma", "property": "electric field gradients and quadrupole couplings", "method": {"name": "r²SCAN", "program": "dft", "known_error": "These runs use the DFT code's usual PAW data, as the ground state did."}, "notes": ["The gradients are for atoms at rest. Vzz is the tensor's principal value of largest size. A coupling is the size of eQVzz/h, for the isotope's tabulated quadrupole moment Q (Stone, IAEA, INDC(NDS)-0833, 2021).", "Spin–orbit coupling is left out, which can move the gradients at and beside Gd and Os. In our tests it moved some heavy elements' by next to nothing, and Bi's in Bi₂Se₃ by over half.", "The gradient at Gd is less sure than the known error says: in our tests on three metals, Gd's was 0.4 to 1.6 times the measured one.", "We haven't compared a gradient at Os with measurement, so the known error doesn't cover it.", "The gradients are those of the magnetic state, whose order, uneven filling of the orbitals or slight distortion can give a site a gradient or an asymmetry that the structure's symmetry forbids. Where it makes a site's atoms differ, the largest is given. An NQR line leaves out the hyperfine field of that order, which would split it.", "The remaining notes are on the crystal's structure and ground state.", "r²SCAN can choose the wrong magnetic order in a metal."], "caution": "Some of these results are doubtful; see the notes after them.", "structure": {"cell": {"a": 5.911, "b": 5.335, "c": 6.408}, "sites": [["Gd", "4c", 0.0091, 0.25, 0.1629], ["Os", "4c", 0.1785, 0.25, 0.6827], ["B", "8d", 0.1336, 0.583, 0.4591]], "relaxed_in": "r²SCAN", "starting_structure": "a calculated one from the Materials Project"}, "values": {"sites": {"Gd": {"Vzz_1e21_V_per_m2": 7.87, "asymmetry": 0.15, "isotope": "155Gd", "quadrupole_coupling_size_MHz": 242, "highest_NQR_line_MHz": 121}, "Os": {"Vzz_1e21_V_per_m2": 19.0, "asymmetry": 0.66, "Vzz_axis": "at 56° to its shortest bond (to B)", "isotope": "189Os", "quadrupole_coupling_size_MHz": 395, "highest_NQR_line_MHz": 212}, "B": {"Vzz_1e21_V_per_m2": 0.24, "asymmetry": 0.86, "isotope": "11B", "quadrupole_coupling_size_MHz": 0.238, "highest_NQR_line_MHz": 0.133}}}, "ground_state": {"method": "r²SCAN", "program": "dft", "energy_above_hull_meV_per_atom": 0, "magnetic_order": "ferromagnetic"}, "notes_on_the_results": {"notes": ["By Löwdin's projections in the DFT code, Os's d orbitals hold 6.80 electrons, and dxy + dx²−y² − (dxz + dyz)/2 − dz² is −0.24, with z along the axis of Vzz. These counts move charge from anions to cations, so they compare only between sites with like neighbours, and to about 0.03 electron. A positive imbalance makes Vzz more positive, but uneven p orbitals, which aren't counted, often outweigh it.", "At Gd and B, a coarser mesh of k-points may change the gradient by up to a quarter, or by 0.04 × 10²¹ V/m² where it is small.", "Where the asymmetry is near 1, Vzz's sign and axis say little."]}, "run_times": {"this_property": ["r²SCAN single point with electric field gradients (16 atoms, 900 k-points, spin-polarised): 66 s on 16 vCPUs (Intel Xeon).", "r²SCAN single point with electric field gradients on a coarser k-mesh as a check (16 atoms, 448 k-points, spin-polarised): 2.2 min on 4 vCPUs (Intel Xeon).", "r²SCAN single point (16 atoms, 448 k-points, spin-polarised): 44 s on 16 vCPUs (AMD EPYC).", "Together these used 38 vCPU-minutes."]}}